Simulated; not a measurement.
{"formula": "Cu2HgSiTe3Se", "space_group": "Cm", "property": "point defect", "of": {"defect": "Hg vacancy"}, "method": {"name": "DD-RSH-CAM supercell at one k-point, with the atoms held where r²SCAN+rVV10 left them after a search in PBEsol, and corrected for its size", "program": "VASP 6.6.1, with our DFT code for the band gap and the permittivities, and pydefect 0.10.1 for the correction", "known_error": "This sort of defect wasn't checked systematically, but donors' levels deeper than 0.1 eV were 0.4 eV from measured ones on average, and anion vacancies' 0.2 eV."}, "notes": ["Those differ slightly, which adds to the error of any difference between the runs, and can by itself fail a check.", "At a charge of 0 or above, the vacancy's holes can bond the anions around it in many ways. So further starting structures brought those anions together, or moved one towards the empty site. The most promising new structures, if any, were also relaxed in r²SCAN+rVV10, and count where it finds them clearly lower. A still lower one isn't ruled out.", "The remaining notes are on the crystal's structure and ground state.", "r²SCAN+rVV10 puts Cu's and Ag's filled d levels too high, so such a compound's gap is typically 0.6 to 1.1 eV too narrow, and can close.", "With spin–orbit coupling a gap in r²SCAN+rVV10 is usually too narrow, so it needn't be nearer the real one than the gap without."], "caution": "Some of these results are doubtful; see the notes after them.", "values": {"host_band_gap_eV": 0.89, "stable_charges": [0, -1, -2], "further_charges_may_be_stable": true, "transition_levels": [{"charges": "0/-1", "above_valence_band_eV": null, "below_conduction_band_eV": null}, {"charges": "-1/-2", "above_valence_band_eV": null, "below_conduction_band_eV": null}]}, "structure": {"cell": {"a": 8.51, "b": 8.543, "c": 7.121, "beta": 126.05}, "sites": [["Cu", "4b", 0, 0.2365, 0], ["Hg", "2a", 0.5011, 0, 0.4891], ["Si", "2a", 0.0069, 0, 0.4757], ["Te", "2a", 0.6368, 0, 0.2091], ["Te", "4b", 0.1328, 0.2275, 0.7585], ["Se", "2a", 0.0989, 0, 0.2275]], "relaxed_in": "r²SCAN+rVV10", "starting_structure": "a calculated one from the Open Quantum Materials Database"}, "ground_state": {"method": "r²SCAN+rVV10", "program": "our DFT code", "energy_above_hull_meV_per_atom": 23, "magnetic_order": "none"}, "notes_on_the_results": {"notes": ["Charges from +2 to −2 were calculated, in a supercell of 48 atoms whose images lie 11.1 Å apart. There, at one mean-value k-point, away from Γ, VASP relaxed 18 defect structures with PBEsol, and then, with r²SCAN+rVV10, the best at each charge that the defect held. A relaxation stops, often at its first step in the second functional, once it is predicted to gain under 4 meV more in the first or 8 meV in the second, and that gain is counted. One that runs out of steps may have up to 50 meV left. The size correction (after Kumagai and Oba) uses a static permittivity of 12.6 to 16.6 by axis, from our DFT code's perturbation theory with r²SCAN. That functional gives this crystal a direct gap of only 0.27 eV, so the permittivity is a rough one, from a coarse k-mesh that avoids the points of high symmetry.", "VASP then ran DD-RSH-CAM on two of the defect's structures and on the perfect cell, with the atoms held. Those are the states that were stable in r²SCAN or might become so, and the hybrid hasn't tested any other charge. The valence-band top is the perfect cell's highest level, moved by r²SCAN's step from its k-point to the true top, and the gap of 0.9 eV is DD-RSH-CAM's by our DFT code. Spin–orbit coupling is left out, and may narrow that gap by up to a few tenths of an eV. DD-RSH-CAM's share of exact exchange falls from 100% at short range to 8% at long range, which is the inverse of the crystal's electronic permittivity, and is half way between at 0.4 Å. In our tests DD-RSH-CAM gives Cu₂O its measured gap, but makes those of CuCl, CuBr and CuI 0.5 to 0.8 eV too wide.", "A carrier is widely spread in the hybrid. In so small a cell its exchange with itself and the size correction then make its level too deep, so that isn't settled. In our tests such acceptors came out 0.15 to 0.35 eV deeper than measured.", "As the Fermi level rises through the gap, the defect's charge goes from 0 to −1, then −2. (0/−1) isn't settled: at a charge of 0, a further hole may well be held like the one before it, but this method can't show by how much. (−1/−2) isn't settled, and came out 0.33 eV above the valence-band top and 0.56 eV below the conduction-band bottom. It isn't known whether the defect can turn positive.", "Counting from the valence-band top, the study from r²SCAN+rVV10's energies, in HSE06's gap of 0.7 eV, has (0/−1) shallow, about 0.021 eV from the valence-band top by a hydrogen-like model; (−1/−2) shallow, about 0.084 eV from the valence-band top by a hydrogen-like model.", "At a charge of −2, its nearest Se (at first 2.77 Å away) moves about 0.1 Å inwards, and its 3 nearest Te (at first 2.80 to 2.83 Å away) move about 0.3 Å inwards. At a charge of −1, with one unpaired electron and 36% of the atoms' spin on four Te and one Se, its nearest Se (at first 2.77 Å away) moves about 0.1 Å inwards, and its 3 nearest Te (at first 2.80 to 2.83 Å away) move about 0.3 Å inwards.", "At a charge of −1 a carrier has a wide orbital, which in so small a cell gains up to 0.13 eV too much by exchange with itself, so it may be bound that much less."]}, "run_times": {"this_property": ["Our DFT code, r²SCAN DFPT permittivity and Born charges with their ground state (8 atoms, 200 k-points, further k-points of its own for the field's response): 10 s on one H100 GPU.", "Our DFT code, RPA@r²SCAN dielectric matrix at one q-point with its ground state (8 atoms, 4 k-points, 873 empty bands, 150 eV screening cutoff): 23 s on 16 vCPUs (AMD EPYC).", "Our DFT code, DD-RSH-CAM single point, 2 runs (8 atoms, 75 k-points): 1.7 to 2.0 min each on 16 vCPUs (AMD EPYC).", "Our DFT code, DD-RSH-CAM's screened stand-in single point with band energies (8 atoms, 75 k-points, bands at 2 k-points): 2.5 min on 16 vCPUs (AMD EPYC).", "Our DFT code, r²SCAN single point, 2 runs (8 atoms): 12 s (48 k-points) and 28 s (200 k-points) on 4 vCPUs (AMD EPYC).", "Our DFT code, r²SCAN single point with band energies (8 atoms, 5×5×5 k-mesh, bands at 172 k-points): 15 s on 16 vCPUs (AMD EPYC).", "Our DFT code, r²SCAN single point with band energies, 3 runs (8 atoms): from 11 s (100 k-points, bands at 4 k-points) to 20 s (5×5×5 k-mesh, bands at 5 k-points) on 4 vCPUs, summing to 51 s.", "Our DFT code, HSE06 single point with band energies, 2 runs (8 atoms, 75 k-points): 2.1 min (bands at 2 k-points) and 2.1 min (bands at 5 k-points) on 16 vCPUs (AMD EPYC).", "Our DFT code, HSE06 single point (8 atoms, 75 k-points): 81 s on 16 vCPUs (AMD EPYC).", "Our DFT code, r²SCAN DFPT permittivity and Born charges with their ground state (8 atoms, 45 k-points): 13 min on 4 vCPUs (Intel Xeon 6975P-C).", "Our DFT code, r²SCAN DFPT Γ-point phonons with their ground state (8 atoms, 45 k-points): 39 min on 4 vCPUs (AMD EPYC 9R45).", "pydefect, finite-size charge corrections, 13 runs: 2 to 4 s each on 4 vCPUs, summing to 38 s.", "Its runs, timed or not, include those on the perfect crystal, and the semilocal search for the defect's structures."]}}